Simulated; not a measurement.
{"formula": "La3BC2F2", "space_group": "Pnma", "property": "relaxed structure and formation energy", "method": {"name": "r²SCAN", "program": "dft", "known_error": "On compounds other than oxides and halides in our tests, it missed measured formation enthalpies by 0.06 eV per atom and volumes by 1.6% on average. Its competing phases and elements may have used any of our builds. Put on one zero, their energies agreed within 0.13 meV per atom in nine of ten, but about one magnetic run in fifty ended in another state."}, "notes": ["A learned potential took the relaxation's first steps, and DFT finished it. No distortion of lower symmetry was looked for, except any that an order of spins or orbitals brings, so the crystal may be unstable against one.", "The hull is built from a list of measured and predicted phases of these elements, in the same method. Most of those were relaxed by a learned potential and then loosely by DFT, which in a few left the potential's cell as it was.", "The states at the Fermi level are averaged over about 0.1 eV.", "A label such as La1 counts that element's sites, in the structure's order.", "Our list of phases has no other structure of this formula, so none was compared."], "values": {"formation_energy_eV_per_atom": -1.838, "energy_above_hull_meV_per_atom": 0, "cohesive_energy_eV_per_atom": 6.21, "band_gap_eV": 0.0, "states_at_fermi_level_per_eV_per_atom": 0.2, "unenhanced_sommerfeld_coefficient_mJ_per_K2_per_mol_of_atoms": 0.47, "density_g_per_cm3": 5.75, "volume_Å3_per_atom": 17.67, "magnetic_order": "none", "dimensions_of_bonding": 3, "is_polar": false, "nearest_neighbours_Å": {"B–C": 1.5, "La–C": 2.46, "La–F": 2.54}, "neighbours": {"La1": "4 F (1 at 2.54, 1 at 2.58 and 2 at 2.72 Å), 4 C (2 at 2.74 and 2 at 2.75 Å) and 2 B at 2.76 Å", "La2": "3 C (1 at 2.46 and 2 at 2.64 Å), 2 F at 2.59 Å and 2 B at 3.00 Å", "La3": "3 C (1 at 2.48 and 2 at 2.62 Å), 3 F (1 at 2.56 and 2 at 2.85 Å) and 2 B at 3.01 Å", "B": "2 C at 1.50 Å (135° apart) and 6 La (2 at 2.76, 2 at 3.00 and 2 at 3.01 Å)", "C1 and C2": "1 B at 1.50 Å and 5 La at 2.46 to 2.75 Å", "F1": "5 La (1 at 2.58, 2 at 2.72 and 2 at 2.85 Å)", "F2": "4 La (1 at 2.54, 1 at 2.56 and 2 at 2.59 Å)"}, "shortest_distances_of_other_pairs_Å": {"La–La": 3.75}, "lowest_mixture_of_other_formulas": [{"formula": "La3CF5", "space_group": "C2/c", "share_of_atoms": 0.45, "formation_energy_eV_per_atom": -3.433, "structure_is_by_analogy": true}, {"formula": "La2BC2", "space_group": "C2/m", "share_of_atoms": 0.375, "formation_energy_eV_per_atom": -0.435, "structure_is_from": "OQMD"}, {"formula": "La2BC", "space_group": "C2/m", "share_of_atoms": 0.1, "formation_energy_eV_per_atom": -0.409, "structure_is_by_analogy": true}, {"formula": "LaBC", "space_group": "P2_12_12_1", "share_of_atoms": 0.075, "formation_energy_eV_per_atom": -0.489, "structure_is_from": "the Materials Project"}], "energy_above_that_mixture_meV_per_atom": -53}, "structure": {"cell": {"a": 13.507, "b": 3.747, "c": 11.176}, "sites": [["La", "4c", 0.124, 0.25, 0.0857], ["La", "4c", 0.3572, 0.25, 0.897], ["La", "4c", 0.3602, 0.25, 0.2646], ["B", "4c", 0.2262, 0.25, 0.5812], ["C", "4c", 0.2661, 0.25, 0.7061], ["C", "4c", 0.2706, 0.25, 0.4585], ["F", "4c", 0.0207, 0.25, 0.8917], ["F", "4c", 0.0442, 0.25, 0.2911]], "relaxed_in": "r²SCAN", "before_relaxation": {"source": "a guess, made by putting other elements into another crystal's structure, and relaxing or resizing it with learned potentials", "space_group": "Pnma", "cell": {"a": 13.515, "b": 3.747, "c": 11.199}, "sites": [["La", "4c", 0.1271, 0.25, 0.0901], ["La", "4c", 0.3548, 0.25, 0.902], ["La", "4c", 0.3576, 0.25, 0.2717], ["B", "4c", 0.2254, 0.25, 0.5878], ["C", "4c", 0.2649, 0.25, 0.7127], ["C", "4c", 0.2681, 0.25, 0.4646], ["F", "4c", 0.0252, 0.25, 0.8877], ["F", "4c", 0.0374, 0.25, 0.3066]]}}, "notes_on_the_results": {"notes": ["Through its 4 C and 4 F, La1 shares faces with 3 La, edges with 8 La, and corners with 6 La. Through its 3 C and 2 F, La2 shares edges with 7 La, and corners with 4 La (La–F/C–La 128 to 163°). Through its 3 C and 3 F, La3 shares a face with 1 La, edges with 7 La, and corners with 6 La (La–F/C–La 128 to 165°). That count leaves out B.", "The formation energy is relative to double hcp La, α-rhombohedral B, graphite and F₂ molecules.", "The relaxed crystal is itself among the listed phases, one built by analogy with a form of La₃BC₂Br₂.", "No lower state came from starting with parallel spins."]}, "run_times": {"relaxation_and_ground_state": ["The learned potential PET-MAD, first guess at the structure, which DFT may not use (32 atoms): 13 s on 4 vCPUs (AMD EPYC).", "r²SCAN single point (32 atoms, 20 k-points, spin-polarised): 62 s on 4 vCPUs (AMD EPYC).", "r²SCAN single point, 4 runs (32 atoms): from 12 s (56 k-points, light settings) to 29 s (56 k-points, spin-polarised, light settings) on 16 vCPUs (AMD EPYC), summing to 94 s.", "r²SCAN relaxation (32 atoms, 84 k-points, 6 steps): 42 s on 16 vCPUs (AMD EPYC).", "r²SCAN single point with band energies (32 atoms, 108 k-points, bands at 100 k-points): 49 s on 16 vCPUs (AMD EPYC).", "Together these used 54 vCPU-minutes."]}}